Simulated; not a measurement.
{"material": "amorphous As₄₅Se₃₈S₁₇", "family": "infrared chalcogenide glasses", "design": {"base": "As", "second": "S", "second_percent": 17, "third": "Se", "third_percent": 38, "fourth": null, "fourth_percent": 0}, "nominal_atomic_percent": {"As": 45.0, "S": 17.0, "Se": 38.0}, "method": "One cell of this glass, which learned potentials quenched from the melt and DFT then relaxed. One cell's values scatter about the glass's. The melts were cooled under a load, which was chosen to bring six trial glasses near their measured densities. So fast a quench leaves more disorder than a real glass has, and the composition may really crystallise or unmix. VASP then calculated the cells in r²SCAN+rVV10 at one k-point, without spin. A cell counts as relaxed if no force is over 0.15 eV/Å. A learned potential proposes how the ions follow a strain or a field, and directions in which it slides are pinned. That can leave one cell's modulus a fifth too high. The moduli are Voigt's averages, an upper bound. Neighbours are counted within 0.4 Å of the sum of their covalent radii but not across four-membered rings, and their means are over the atoms. The mean bond length averages each kind of bond's median. The formation energy is from the elements' crystals and molecules, whose runs had their own cutoff and k-meshes, with no correction. The electrons' responses are plain r²SCAN's. The spectrum is of independent electrons on a finer mesh, with the empty bands raised by HSE06's shift. Tauc's line is fitted where α is 100,000 to 400,000 per cm. The index is at 1550 nm, from that spectrum alone. The index leaves out the defects' absorption, below the Tauc gap or under 0.25 eV in r²SCAN. A nearly gapless cell's index can be a fifth from the others'.", "check_against_measurements": {"summary": "Against measurements on chalcogenide films and glasses, this method's mean error, and its root-mean-square error in a change, were: density 3% low and 4% (32 cases, and 1 with no value); Young's modulus 14% low and 20% (32 cases); index 7% high and 11% (18 cases); dielectric constant κ 4% high and 24% (8 cases, and 2 with no value); Tauc gap 22% low and 29% (27 cases). Over amorphous materials of all sorts, they were 1% high and 2% for 50 bond lengths, and 1% high and 13% for 53 coordination numbers. Between like materials the Tauc gap did no better than predicting no change. There were too few cases to judge dielectric constant κ. No formation energy or thermal conductivity was compared.", "properties": {"density": {"bar": "met", "least_change_taken_as_resolved": "10%"}, "Young's modulus": {"bar": "missed, with an error in a change of 20%, against a bar of 13% and 44% for predicting no change", "least_change_taken_as_resolved": "22%"}, "refractive index": {"bar": "missed, with an error in a change of 11%, against a bar of 3.5% and 22% for predicting no change", "least_change_taken_as_resolved": "13%"}, "mean bond length": {"bar": "missed, with an error in a change of 2.7% among films, against a bar of 2% and 22% for predicting no change", "least_change_taken_as_resolved": "4%"}, "mean coordination number": {"bar": "missed, with an error in a change of 13% (15% among films), against a bar of 10% and 69% for predicting no change", "least_change_taken_as_resolved": "17%"}}, "failed": {"Tauc gap, between like materials": "an error in a change of 29%, against a bar of 9% and 24% for predicting no change"}}, "atoms_in_the_cell": {"As": 46, "S": 17, "Se": 39}, "density_g_per_cm3": 4.146, "youngs_modulus_gpa": 18.121, "mean_coordination": 2.471, "mean_bond_length_angstrom": 2.401, "formation_energy_ev_per_atom": -0.03, "static_dielectric_constant": 13.498, "refractive_index": 2.883, "tauc_gap_ev": 1.463, "bulk_modulus_gpa": 15.027, "shear_modulus_gpa": 6.975, "electronic_dielectric_constant": 7.996, "hse06_gap_between_levels_at_gamma_ev": 1.213, "failures": [], "structure_from_the_learned_potential": {"cubic_cell_side_angstrom": 14.198, "positions_angstrom": {"As": [[0.483, 6.206, 6.577], [12.264, 3.789, 2.206], [6.868, 10.859, 2.312], [11.638, 12.182, 1.032], [12.456, 13.91, 8.321], [11.284, 1.388, 12.511], [1.672, 1.281, 5.041], [2.943, 8.897, 9.025], [8.373, 2.08, 0.196], [2.084, 0.187, 12.15], [3.292, 7.906, 5.54], [10.086, 7.593, 1.671], [5.586, 5.519, 3.477], [1.363, 6.496, 13.051], [10.52, 8.303, 5.059], [9.236, 6.287, 12.775], [9.568, 3.549, 10.438], [12.136, 10.66, 9.563], [11.622, 6.069, 7.783], [2.029, 6.314, 2.349], [1.795, 0.251, 8.429], [8.032, 5.96, 3.951], [3.474, 11.176, 2.944], [8.4, 12.935, 0.375], [5.031, 9.242, 2.881], [0.025, 8.298, 10.772], [6.422, 12.671, 6.155], [8.925, 8.718, 12.529], [5.494, 0.21, 13.323], [7.9, 0.289, 12.673], [3.597, 4.802, 7.505], [5.047, 1.643, 6.64], [5.203, 5.933, 9.091], [4.516, 1.957, 3.14], [13.028, 1.485, 1.543], [5.472, 5.483, 0.999], [7.487, 8.819, 10.52], [6.821, 8.366, 13.846], [7.18, 3.503, 8.054], [8.705, 11.752, 8.817], [0.957, 12.501, 1.03], [4.164, 3.272, 0.845], [12.961, 10.424, 3.168], [1.066, 2.29, 2.242], [3.625, 11.457, 11.489], [9.712, 0.407, 6.273]], "S": [[10.164, 3.118, 13.495], [11.578, 7.174, 3.341], [5.092, 9.258, 5.139], [6.753, 3.589, 10.179], [7.445, 10.918, 7.127], [1.563, 8.675, 12.411], [12.812, 10.218, 0.905], [3.934, 2.663, 8.333], [2.56, 10.879, 0.922], [8.798, 5.708, 1.842], [6.807, 5.71, 7.521], [14.077, 4.062, 3.487], [9.881, 6.715, 6.533], [10.079, 11.717, 13.667], [3.628, 11.095, 9.26], [1.474, 12.23, 11.774], [4.894, 8.084, 8.216]], "Se": [[13.194, 7.908, 7.407], [6.253, 0.028, 8.032], [2.47, 0.097, 1.386], [5.111, 2.547, 12.918], [11.575, 12.847, 10.343], [13.618, 6.131, 11.591], [3.705, 7.036, 0.681], [11.424, 1.179, 4.766], [10.071, 5.94, 10.583], [9.567, 0.504, 1.585], [6.088, 10.604, 0.027], [12.854, 4.688, 6.233], [8.092, 13.698, 4.718], [1.794, 8.374, 3.664], [11.318, 6.622, 14.037], [0.195, 12.398, 3.338], [0.18, 6.904, 0.947], [1.883, 3.622, 0.305], [0.942, 1.367, 10.417], [1.96, 9.422, 6.862], [8.228, 8.341, 4.242], [10.513, 3.149, 3.755], [3.45, 14.062, 5.778], [0.256, 12.61, 7.997], [3.113, 3.247, 4.593], [10.007, 9.738, 8.803], [5.385, 12.715, 2.587], [0.663, 1.942, 7.118], [1.577, 5.483, 8.653], [11.228, 12.725, 6.58], [9.64, 3.456, 8.045], [7.295, 11.228, 10.773], [11.85, 2.516, 10.488], [6.484, 3.258, 3.508], [13.468, 1.85, 13.428], [4.402, 13.844, 11.132], [10.733, 11.453, 3.171], [5.535, 8.091, 11.828], [12.311, 9.511, 11.65]]}}, "structure_relaxed_by_dft": {"cubic_cell_side_angstrom": 14.149, "positions_angstrom": {"As": [[0.391, 6.074, 6.437], [12.238, 3.752, 2.207], [6.87, 10.844, 2.371], [11.606, 12.157, 1.073], [12.432, 13.864, 8.182], [11.376, 1.441, 12.362], [1.697, 1.232, 4.848], [2.86, 8.717, 9.151], [8.356, 2.115, 0.111], [2.02, 0.286, 12.065], [3.298, 7.888, 5.663], [10.128, 7.478, 1.657], [5.651, 5.344, 3.483], [1.416, 6.626, 13.082], [10.466, 8.311, 5.0], [9.254, 6.248, 12.745], [9.611, 3.576, 10.306], [12.095, 10.709, 9.607], [11.494, 6.114, 7.754], [2.086, 6.343, 2.449], [1.815, 0.256, 8.252], [8.092, 5.864, 3.932], [3.482, 11.23, 3.04], [8.38, 12.883, 0.428], [4.993, 9.272, 2.977], [14.124, 8.493, 10.821], [6.355, 12.568, 6.147], [8.882, 8.683, 12.533], [5.436, 0.239, 13.371], [7.826, 0.238, 12.641], [3.52, 4.744, 7.327], [5.035, 1.573, 6.526], [5.066, 5.801, 9.012], [4.609, 1.852, 2.899], [13.019, 1.478, 1.411], [5.524, 5.502, 0.985], [7.47, 8.774, 10.478], [6.783, 8.274, 13.807], [7.183, 3.461, 7.983], [8.64, 11.743, 8.809], [0.905, 12.445, 1.096], [4.175, 3.342, 0.819], [12.878, 10.425, 3.263], [1.09, 2.265, 2.179], [3.342, 11.302, 11.733], [9.713, 0.325, 6.212]], "S": [[10.153, 3.11, 13.331], [11.577, 7.086, 3.375], [5.085, 9.23, 5.25], [6.828, 3.364, 10.111], [7.403, 10.844, 7.129], [1.475, 8.858, 12.503], [12.827, 10.201, 0.994], [3.9, 2.608, 8.196], [2.517, 10.81, 1.061], [8.853, 5.561, 1.816], [6.811, 5.718, 7.598], [14.024, 3.893, 3.558], [9.748, 6.781, 6.502], [10.09, 11.749, 13.598], [3.362, 10.943, 9.494], [1.277, 12.287, 11.895], [4.863, 8.021, 8.345]], "Se": [[13.135, 7.865, 7.25], [6.135, 14.119, 8.013], [2.439, 0.108, 1.229], [5.153, 2.582, 12.882], [11.531, 12.929, 10.256], [13.711, 6.237, 11.521], [3.759, 7.082, 0.786], [11.362, 1.088, 4.645], [10.052, 6.0, 10.523], [9.455, 0.58, 1.617], [6.049, 10.509, 0.103], [12.634, 4.604, 6.277], [8.012, 13.626, 4.707], [1.833, 8.389, 3.758], [11.379, 6.591, 13.938], [0.134, 12.442, 3.418], [0.236, 6.98, 1.065], [1.907, 3.695, 0.271], [0.984, 1.413, 10.227], [1.961, 9.385, 6.984], [8.192, 8.275, 4.109], [10.409, 3.053, 3.651], [3.436, 13.947, 5.637], [0.274, 12.541, 7.952], [3.226, 3.174, 4.361], [9.971, 9.739, 8.861], [5.411, 12.726, 2.59], [0.642, 1.901, 6.896], [1.553, 5.421, 8.524], [11.232, 12.587, 6.495], [9.665, 3.488, 7.911], [7.221, 11.199, 10.714], [11.892, 2.571, 10.308], [6.615, 3.13, 3.324], [13.506, 2.074, 13.292], [4.345, 13.639, 11.249], [10.624, 11.372, 3.178], [5.499, 8.088, 11.782], [12.217, 9.646, 11.745]]}}, "run_times": ["melt and quench on a learned NEP in LAMMPS, and an anneal on PET-MAD-S 1.6, 6 runs (98 to 102 atoms): 1,092 to 1,199 s each on 4 vCPUs (AMD EPYC).", "r²SCAN+rVV10 relaxation in VASP, 6 runs (98 to 102 atoms): 465 to 777 s each on 16 vCPUs (AMD EPYC, Intel Xeon).", "r²SCAN response to a field in VASP, 4 runs (98 to 102 atoms): 1,395 to 2,635 s each on 16 vCPUs (AMD EPYC, Intel Xeon).", "r²SCAN+rVV10 force constants in VASP, 4 runs (98 to 102 atoms): 526 to 987 s each on 16 vCPUs (AMD EPYC, Intel Xeon).", "r²SCAN+rVV10 elastic constants in VASP, 6 runs (98 to 102 atoms): 563 to 2,441 s each on 16 vCPUs (AMD EPYC, Intel Xeon).", "HSE06 levels in VASP, 4 runs (98 to 102 atoms): 149 to 176 s each on 16 vCPUs (Intel Xeon).", "r²SCAN optical spectrum in VASP, 4 runs (98 to 102 atoms): 396 to 733 s each on 16 vCPUs (AMD EPYC, Intel Xeon)."]}